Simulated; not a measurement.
{"formula": "C9H5O5Re", "space_group": "P-1", "property": "relaxed structure and formation energy", "method": {"name": "r²SCAN+rVV10", "program": "dft", "known_error": "On molecular and organic crystals with hydrogen in our tests, none with a Hubbard U, it put 14 formation energies 0.1 eV per atom below their measured enthalpies, and made volumes 5% too small, on average. Its competing phases and elements may have used any of our builds. Put on one zero, their energies agreed within 0.13 meV per atom in nine of ten, but about one magnetic run in fifty ended in another state."}, "notes": ["The values with spin–orbit coupling rest on a further run, with no atom moved. All the others leave it out.", "The hull is built from a list of measured and predicted phases of these elements, in the same method. Most of those were relaxed by a learned potential and then loosely by DFT, which in a few left the potential's cell as it was.", "In our tests the cohesive energies of 22 transition metals missed by 0.4 eV per atom on average, and a compound carries its elements' errors in proportion.", "The formation energy leaves out zero-point energy, which matters with so much hydrogen.", "The cohesive energy is relative to free atoms, and not to free molecules.", "An organic compound can lie far above the hull and still keep, since its bonds change only over high barriers.", "The groups are judged by their atoms' distances, and leave out bonds to metals.", "A label such as H1 counts that element's sites, in the structure's order.", "The formation energy is relative to hcp Re, H₂ molecules, graphite and O₂ molecules.", "Our list of phases has no other structure of this formula, so none was compared.", "In a crystal of molecules, the gap in r²SCAN+rVV10 was typically 35 to 45% narrower than by G₀W₀ in our tests."], "structure": {"cell": {"a": 6.764, "b": 7.819, "c": 9.328, "alpha": 80.36, "beta": 84.63, "gamma": 71.64}, "sites": [["Re", "2i", 0.1969, 0.4221, 0.2645], ["H", "2i", 0.0855, 0.0224, 0.8858], ["H", "2i", 0.0603, 0.1195, 0.4495], ["H", "2i", 0.3635, 0.213, 0.5536], ["H", "2i", 0.3505, 0.7635, 0.664], ["H", "2i", 0.4781, 0.8421, 0.9034], ["C", "2i", 0.0986, 0.4665, 0.7353], ["C", "2i", 0.1404, 0.0651, 0.1362], ["C", "2i", 0.1971, 0.1399, 0.3892], ["C", "2i", 0.2261, 0.5624, 0.0807], ["C", "2i", 0.2316, 0.6067, 0.3595], ["C", "2i", 0.2504, 0.1212, 0.2386], ["C", "2i", 0.3561, 0.1894, 0.4438], ["C", "2i", 0.4426, 0.1617, 0.2022], ["C", "2i", 0.491, 0.7978, 0.6718], ["O", "2i", 0.0157, 0.9924, 0.8055], ["O", "2i", 0.1969, 0.0696, 0.0063], ["O", "2i", 0.2526, 0.6415, 0.968], ["O", "2i", 0.278, 0.4045, 0.7342], ["O", "2i", 0.2633, 0.7103, 0.4225]], "relaxed_in": "r²SCAN+rVV10", "before_relaxation": {"source": "a measured one from the Crystallography Open Database", "space_group": "P-1", "cell": {"a": 6.907, "b": 7.86, "c": 9.561, "alpha": 81.33, "beta": 84.6, "gamma": 72.9}, "sites": [["Re", "2i", 0.2044, 0.4162, 0.2663], ["H", "2i", 0.0732, 0.0121, 0.8747], ["H", "2i", 0.077, 0.1214, 0.4344], ["H", "2i", 0.3538, 0.2095, 0.5341], ["H", "2i", 0.3765, 0.7691, 0.661], ["H", "2i", 0.4888, 0.8409, 0.8852], ["C", "2i", 0.0825, 0.4744, 0.7306], ["C", "2i", 0.1401, 0.0673, 0.1339], ["C", "2i", 0.1957, 0.1398, 0.3836], ["C", "2i", 0.2298, 0.5547, 0.0856], ["C", "2i", 0.238, 0.6054, 0.3577], ["C", "2i", 0.2495, 0.1229, 0.2365], ["C", "2i", 0.3509, 0.1885, 0.4391], ["C", "2i", 0.4391, 0.1606, 0.2044], ["C", "2i", 0.4979, 0.799, 0.6701], ["O", "2i", 0.0179, 0.983, 0.8111], ["O", "2i", 0.2001, 0.0685, 0.0079], ["O", "2i", 0.2521, 0.6333, 0.9774], ["O", "2i", 0.2557, 0.4128, 0.727], ["O", "2i", 0.2654, 0.7121, 0.4168]]}}, "values": {"formation_energy_eV_per_atom": -0.466, "energy_above_hull_meV_per_atom": 240, "cohesive_energy_eV_per_atom": 5.63, "band_gap_eV": 3.53, "gap_is_direct": false, "least_direct_gap_eV": 3.57, "density_g_per_cm3": 2.73, "volume_Å3_per_atom": 11.53, "magnetic_order": "none", "formation_energy_with_spin_orbit_eV_per_atom": -0.46, "band_gap_with_spin_orbit_eV": 3.44, "least_direct_gap_with_spin_orbit_eV": 3.5, "covalent_groups_of_non_metals_per_formula_unit": {"C6H5O2": 1, "CO": 3}, "dimensions_of_bonding": 0, "is_polar": false, "nearest_neighbours_Å": {"H–O": 1.02, "H–C": 1.08, "C–O": 1.16, "C–C": 1.41, "Re–C": 1.9}, "neighbours": {"Re": "8 C (3 at 1.90 to 1.91 and 5 at 2.31 to 2.32 Å)", "H1": "1 O at 1.02 Å, facing 1 O at 1.56 Å (O–H···O 179°)", "H2, H3, H4 and H5": "1 C at 1.08 Å", "C1, C4 and C5": "1 O at 1.16 Å and 1 Re at 1.90 to 1.91 Å (O–C–Re 175 to 178°)", "C2": "2 O at 1.23 and 1.31 Å (124° apart) and 1 C at 1.46 Å", "C3, C7, C8 and C9": "1 H at 1.08 Å, 2 C at 1.41 to 1.44 Å (C–C–C 108°) and 1 Re at 2.31 to 2.32 Å", "C6": "3 C (1 at 1.43, 1 at 1.44 and 1 at 1.46 Å) and 1 Re at 2.32 Å", "O1": "1 H at 1.02 Å and 1 C at 1.31 Å", "O2, O3, O4 and O5": "1 C at 1.16 to 1.23 Å"}, "lowest_mixture_of_other_formulas": [{"formula": "C", "share_of_atoms": 0.438}, {"formula": "H2O", "space_group": "R-3", "share_of_atoms": 0.375, "formation_energy_eV_per_atom": -1.067, "structure_is_from": "the Materials Project"}, {"formula": "ReO2", "space_group": "Pbcn", "share_of_atoms": 0.15, "formation_energy_eV_per_atom": -1.69, "structure_is_from": "the Materials Project"}, {"formula": "CO2", "space_group": "Pa-3", "share_of_atoms": 0.037, "formation_energy_eV_per_atom": -1.384, "structure_is_from": "the Materials Project"}], "energy_above_that_mixture_meV_per_atom": 240}, "measured": ["Measured at 183 K: a = 6.907 Å, b = 7.860 Å, c = 9.561 Å, α = 81.33°, β = 84.60° and γ = 72.90° (Liu et al., Journal of the American Chemical Society, 2008; COD 4107378). The relaxed volume is 5.8% smaller. In the measured cell, the relaxed fractional coordinates put every atom within 0.22 Å of its measured place.", "Measured: volume 12.25 Å³/atom (183 K, diffraction)."], "notes_on_the_results": {"notes": ["DFT reaches this structure both by itself and after a learned potential has taken the relaxation's first steps. No distortion of lower symmetry was looked for, except any that an order of spins or orbitals brings, so the crystal may be unstable against one.", "Its volume ends 6% smaller than in the measured structure from which it began. The calculation leaves out thermal and zero-point expansion.", "The strongest bonds, judged by their lengths, form separate ReH₅C₉O₅ groups, and the shortest contact between those is H–O at 1.56 Å. Between atoms other than H it is O–O at 2.58 Å.", "No moments survive from a start with parallel spins.", "The band gap is indirect, from the zone-boundary point k = (0, 0, 0.5) to the zone-boundary point k = (0.5, 0.5, 0.5). The least direct gap lies at the zone-boundary point k = (0.5, 0.5, 0.5). Here k is in the reciprocal axes of the conventional cell."]}, "run_times": {"relaxation_and_ground_state": ["The learned potential PET-MAD, first guess at the structure, which DFT may not use (40 atoms): 32 s on 4 vCPUs (AMD EPYC).", "r²SCAN+rVV10 single point, 3 runs (40 atoms): from 4 s (18 k-points) to 14 s (24 k-points, spin-polarised) on 16 vCPUs (AMD EPYC), summing to 27 s.", "r²SCAN+rVV10 relaxation, 5 runs (40 atoms): from 9 s (24 k-points, 2 steps) to 24 s (24 k-points, 14 steps) on 16 vCPUs (AMD EPYC), summing to 74 s.", "r²SCAN+rVV10 single point with band energies, 3 runs (40 atoms, 24 k-points): from 10 s (bands at 30 k-points) to 20 s (bands at 108 k-points) on 16 vCPUs, summing to 41 s.", "r²SCAN+rVV10+SOC single point with band energies (40 atoms, 18 k-points, bands at 13 k-points): 12 s on 16 vCPUs (AMD EPYC).", "Together these used 43 vCPU-minutes."]}}